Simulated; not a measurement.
{"formula": "MgFe4Ge6", "space_group": "I-42m", "property": "electric field gradients and quadrupole couplings", "method": {"name": "r²SCAN", "program": "dft", "known_error": "In our tests on 74 crystals, none a known magnet or with a U, 83 quadrupole couplings lay typically 10% from the measured ones, but small ones can be far off, and in four salts with nearly degenerate d orbitals Fe's Mössbauer splittings were mostly 1.6 to 3 times too large."}, "notes": ["The gradients are for atoms at rest. Vzz is the tensor's principal value of largest size. A coupling is the size of eQVzz/h, for the isotope's tabulated quadrupole moment Q (Stone, IAEA, INDC(NDS)-0833, 2021). A site's number counts its element's sites in the structure's order.", "The remaining notes are on the crystal's structure and ground state.", "r²SCAN puts the magnetic metals Cr, Fe and Co too low in energy beside many of their compounds, so one that has been made can seem unstable, most of all where that element is among its competing phases.", "r²SCAN can give a metal moments that are too large, or that the real one lacks, and can choose the wrong order."], "caution": "Some of these results are doubtful; see the notes after them.", "values": {"sites": {"Mg": {"Vzz_1e21_V_per_m2": 1.63, "asymmetry": 0.21, "Vzz_axis": "along c", "isotope": "25Mg", "quadrupole_coupling_size_MHz": 7.86, "highest_NQR_line_MHz": 2.34}, "Fe": {"Vzz_1e21_V_per_m2": 2.41, "asymmetry": 0.01}, "Ge1": {"Vzz_1e21_V_per_m2": -14.1, "asymmetry": 0.79, "isotope": "73Ge", "quadrupole_coupling_size_MHz": 66.6, "highest_NQR_line_MHz": 10.5}, "Ge2": {"Vzz_1e21_V_per_m2": -18.3, "asymmetry": 0.33, "isotope": "73Ge", "quadrupole_coupling_size_MHz": 86.9, "highest_NQR_line_MHz": 14.4}}}, "structure": {"cell": {"a": 6.137, "c": 8.912}, "sites": [["Mg", "2a", 0, 0, 0], ["Fe", "8i", 0.1659, 0.1659, 0.4198], ["Ge", "4c", 0, 0.5, 0], ["Ge", "8i", 0.1755, 0.1755, 0.7107]], "relaxed_in": "r²SCAN", "starting_structure": "a guess, made by putting other elements into another crystal's structure, and relaxing or resizing it with learned potentials"}, "ground_state": {"method": "r²SCAN", "program": "dft", "energy_above_hull_meV_per_atom": 138, "magnetic_order": "antiferromagnetic"}, "notes_on_the_results": {"notes": ["At Fe, Ge1 and Ge2, a coarser mesh of k-points may change the gradient by up to a quarter, or by 0.04 × 10²¹ V/m² where it is small.", "The gradients are those of the magnetic state, whose order, uneven filling of the orbitals or slight distortion can give a site a gradient or an asymmetry that the structure's symmetry forbids. Where it makes a site's atoms differ, the largest is given. Vzz runs from +2.13 to +2.41 at Fe and from −18.3 to −17.7 at Ge2. An NQR line leaves out the hyperfine field of that order, which would split it.", "The remaining notes are on the crystal's structure and ground state.", "In its magnetic order, a distortion strains the crystal by up to 0.4% and shifts atoms by up to 0.02 Å, which is averaged out in the structure that is given."]}, "run_times": {"this_property": ["r²SCAN single point with electric field gradients, 2 runs (22 atoms, spin-polarised): 70 s (256 k-points) and 4.0 min (576 k-points) on 16 vCPUs."]}}